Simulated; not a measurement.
{"formula": "LaYO3", "space_group": "P2_1/m", "property": "band gap", "method": {"name": "HSE06, without phonons or spin–orbit coupling, but for the values that name the coupling", "program": "dft"}, "caution": "The crystal's structure or ground state is in some doubt; see the notes after the results.", "values": {"band_gap_eV": 4.21, "gap_type": "direct", "valence_top_at": "Γ", "conduction_bottom_at": "Γ", "least_direct_gap_eV": 4.21, "band_gap_with_spin_orbit_eV": 4.2}, "structure": {"cell": {"a": 5.818, "b": 3.965, "c": 8.258, "beta": 100.87}, "sites": [["La", "2e", 0.2248, 0.25, 0.3928], ["Y", "2e", 0.3946, 0.25, 0.833], ["O", "2e", 0.0651, 0.25, 0.6587], ["O", "2e", 0.4341, 0.25, 0.1156], ["O", "2e", 0.5532, 0.25, 0.6183]], "relaxed_in": "r²SCAN", "starting_structure": "a calculated one from the Alexandria database"}, "ground_state": {"method": "r²SCAN", "program": "dft", "energy_above_hull_meV_per_atom": 97, "band_gap_eV": 3.24, "magnetic_order": "none"}, "notes_on_the_results": {"notes": ["The gap with spin–orbit coupling is HSE06's, less the 0.01 eV that the coupling takes from the gap in r²SCAN on this structure.", "The remaining notes are on the crystal's structure and ground state.", "Another structure of this formula, one from the Materials Project in space group Pnma, lies 81 meV per atom below the crystal."], "on_the_method": {"known_error": "In our tests on crystals other than halides to which it gave 4 to 6 eV, HSE06 missed 14 measured band gaps by 0.4 eV on average, nearly always too narrow, and 28 edges of absorption by as much, either way."}}, "run_times": {"this_property": ["HSE06 single point with band energies (10 atoms, 32 k-points, bands at 5 k-points): 12 s on 16 vCPUs (AMD EPYC).", "r²SCAN+SOC single point with band energies (10 atoms, 48 k-points, with a search for the band edges over many further k-points): 10 s on 16 vCPUs (AMD EPYC).", "Together these used 5.9 vCPU-minutes.", "Of these, the runs added for a study of the band edges with spin–orbit coupling (methods run: r²SCAN+SOC) used 2.7 vCPU-minutes.", "A calculation may also rest on runs that weren't added for it."]}}